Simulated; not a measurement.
{"title": "On amorphous SiO₂ with 4.1 F per nm², one Si atom takes 1 OCH₃ in exchange for the surface's halide", "sort": "ligand exchange", "process": "A model of a step in thermal atomic layer etching. Materials and reagents are varied systematically, so this pair needn't be a known or workable etch.", "surface": "amorphous SiO₂ with 4.1 F per nm². The reacting atom is one of the top Si atoms, chosen for its bonds to F. It starts with 3 O and 1 F as neighbours, of which 1 F is terminal.", "notation": "Each energy is that of its equation's right side less the left, so it's negative where energy is released. What isn't in square brackets is a gas.", "series": [{"series": "On fluorides and fluorinated surfaces, a metal atom takes 1 OCH₃ in exchange for the surface's halide", "what_changes": "the surface", "here": "amorphous SiO₂ with 4.1 F per nm²"}, {"series": "On amorphous SiO₂ with 4.1 F per nm², one Si atom takes 1 of an anionic ligand in exchange for the surface's halide", "what_changes": "the ligand", "here": "OCH₃"}], "method": {"slab": "The slab was cut from a glass that the learned potential PET-MAD-S 1.6 quenched from the melt, and that r²SCAN+rVV10 relaxed to zero stress. Its lower part is held, and the cut bonds there are capped with H or OH. That potential chose which silanols to condense, and annealed the top, and r²SCAN+rVV10 then chose among several forms. F took the place of every silanol's OH, and one Si bears two. A search with that potential then led to a lower form of its top, which DFT confirmed and relaxed. For this record DFT relaxed all but the 43 held atoms of the slab's 95 (Si₂₉H₆O₅₄F₆), in a periodic cell of 12.05 by 12.04 Å at 91° (1.45 nm²) that is 30 Å high.", "dft": "Plane-wave PAW DFT in our DFT code, with a cutoff of 570 eV (around which the plane waves fade out), the Γ point alone, Gaussian smearing of 0.02 eV and a dipole correction. Each gas is one molecule in a box, at the same cutoff. Structures were converged on r²SCAN+rVV10's own forces, to 0.03 eV/Å unless a doubt says otherwise, by our optimiser, in which a learned potential only chooses the next point. Each energy is then a single point with a search for lower electronic states, magnetic ones included. The values in HSE06-D3(BJ), rev-vdW-DF2, RPBE and ωB97M-V are such single points on r²SCAN+rVV10's structures, and not those methods' own minima or saddles. RPBE has no dispersion term, so can put a state that dispersion binds, as it does a large adsorbed molecule, far too high.", "search": "Each changed surface was searched with the potential PET-MAD-S 1.6, learned from r²SCAN without spin, with D3(BJ) added, in 144 relaxations from random starts, short hot dynamics, ligands placed anew and hops of anions. Only forms in which every ligand is whole and bonded to the reacting atom, and no other metal atom has moved by over 1.6 Å, were counted. Molecules' shapes and spins were searched with the learned potential OrbMol-v2. DFT relaxed the lowest one or few of each, and its own lowest is given. A lower form may exist."}, "known_errors": ["This sort missed our check against the temperatures at which chlorosilanes and TiCl₄ begin to etch fluoride powders, which tests only an order. Over 17 cases, the energy of an atom's whole removal from one flat face in r²SCAN+rVV10 put 28 of 38 like pairs (74%) in the measured order, where the mark was 75% and chance gives 50%. Those cases rest on seven slabs, and no other ligand or sort of surface was tested.", "A search with twice the effort and another seed led DFT to a form of one of the changed surfaces over 0.1 eV lower in 11 of 46 repeated cases (by up to 1.33 eV). Those repeats were made without any deeper search. On halides, slabs with 1.5 to 2.1 times the atoms changed 12 cases' energies by 0.076 eV on average (2.1% of their mean size), and by at most 0.22. VASP, on the same structures and where it found the same total moments, changed 26 cases' energies by 0.035 eV on average (1.3% of their mean size), and by at most 0.18. A finer k-mesh changed 24 cases' energies by 0.007 eV on average (0.2% of their mean size), and by at most 0.08.", "With two or more ligands on the atom, one search alone can miss a far lower form. ", "Molecules and crystals passed our check of the changes between like cases, against measured or tabulated enthalpies, which include the vibrations that these energies lack. r²SCAN+rVV10's mean errors, with their shares of the enthalpies' mean size, were 0.17 eV (5%) for 19 sublimations of halides, 0.10 eV (9%) for 13 gaseous dimers and adducts, 0.31 eV (33%) for 9 gas reactions that each exchange two to four F for Cl (half of it from InF₃ alone) and 0.33 eV (35%) for 4 reactions that form gaseous acetylacetonates. In the first two groups its values mostly lie above the enthalpies. On r²SCAN+rVV10's structures the four shares were 4, 8, 50 and 52% in HSE06-D3(BJ); 11, 10, 39 and 46% in rev-vdW-DF2; 43, 42, 41 and 53% in RPBE; 4, 5, 35 and 24% in ωB97M-V.", "Energies are electronic ones, extrapolated to no smearing, with no zero-point, thermal or entropy terms and no spin–orbit coupling. They hold for this slab and coverage, and the slab's size wasn't varied for this case.", "These are differences between minima. No barrier was calculated, nor any decomposition of the ligands, and each gas is the one written molecule, though some would condense or form larger ones."], "values": [{"quantity": "energy to take up the last ligand from its acid", "definition": "[the starting surface] + CH₃OH → [the surface with 1 OCH₃ on its Si atom and 1 F fewer] + HF", "eV": {"r²SCAN+rVV10": 0.32, "HSE06-D3(BJ)": 0.27, "rev-vdW-DF2": 0.28, "RPBE": 0.41, "ωB97M-V": 0.27}, "agreement": "The 4 methods with dispersion agree on the sign, and span 0.05 eV, or 16% of r²SCAN+rVV10's value. RPBE, without dispersion, has the same sign as r²SCAN+rVV10."}, {"quantity": "energy to take up the last ligand from another reagent", "definition": "[the starting surface] + Si(CH₃)₃(OCH₃) → [the surface with 1 OCH₃ on its Si atom and 1 F fewer] + SiF(CH₃)₃", "eV": {"r²SCAN+rVV10": -0.22, "HSE06-D3(BJ)": -0.24, "rev-vdW-DF2": -0.23, "RPBE": -0.21, "ωB97M-V": -0.24}, "agreement": "The 4 methods with dispersion agree on the sign, and span 0.02 eV, or 9% of r²SCAN+rVV10's value. RPBE, without dispersion, has the same sign as r²SCAN+rVV10."}], "states": {"about": "All of these are r²SCAN+rVV10's, unless a key names another method. An atom's number is its place in the cell, and a bonded neighbour is any atom within about 1.3 times the sum of the covalent radii. A slab's gap and edges are those of the whole thin slab at its k-points, surface states and underside included, so they aren't the material's own. The dipole is the whole cell's, and is positive where its positive end is on top. Numbers differ from state to state. Positions are those of the reacting atom, its ligands and their bonded neighbours, or of the atoms around a vacancy, with the vacuum along +z.", "each": [{"state": "the starting surface", "formula": "Si₂₉H₆O₅₄F₆", "bonded_neighbours_Å": {"Si75": "F90 1.56, O89 1.61, O80 1.61, O73 1.61"}, "bonds_that_tie_it_to_the_surface_Å": {"Si75": [1.61, 1.61, 1.61]}, "bader_charges_e": {"Si75": 3.37}, "gap_eV": {"r²SCAN+rVV10": 6.57, "HSE06-D3(BJ)": 7.71}, "band_edges_from_the_vacuum_eV": {"r²SCAN+rVV10": {"highest_filled": -9.01, "lowest_empty": -2.44}, "HSE06-D3(BJ)": {"highest_filled": -9.99, "lowest_empty": -2.28}}, "dipole_e_Å": -1.03, "positions_Å": "O73 2.73 8.65 15.10; Si75 1.74 7.45 15.52; O80 0.31 8.04 15.96; O89 1.54 6.39 14.32; F90 2.35 6.68 16.74"}, {"state": "the surface with 1 OCH₃ on its Si atom and 1 F fewer", "formula": "Si₂₉CH₉O₅₅F₅", "other_starts_relaxed_by_dft_lie_higher_by_eV": [0.01, 0.01], "bonded_neighbours_Å": {"Si75": "O95 1.60, O73 1.62, O89 1.62, O80 1.62"}, "bonds_that_tie_it_to_the_surface_Å": {"Si75": [1.62, 1.62, 1.62]}, "ligands'_bonds_to_metal_atoms_Å": ["OCH₃: O95–Si75 1.60"], "rise_from_its_starting_place_Å": 0.02, "bader_charges_e": {"Si75": 3.36, "O95": -1.42, "sum over the ligands": -0.81}, "gap_eV": {"r²SCAN+rVV10": 5.82, "HSE06-D3(BJ)": 6.89}, "band_edges_from_the_vacuum_eV": {"r²SCAN+rVV10": {"highest_filled": -7.9, "lowest_empty": -2.09}, "HSE06-D3(BJ)": {"highest_filled": -8.81, "lowest_empty": -1.92}}, "dipole_e_Å": -0.74, "positions_Å": "O73 2.72 8.65 15.09; Si75 1.76 7.43 15.55; O80 0.31 8.02 15.96; O89 1.52 6.40 14.32; O95 2.46 6.69 16.77; C96 1.95 5.51 17.40; H97 2.73 5.12 18.05; H98 1.07 5.75 17.99; H99 1.69 4.75 16.65"}, {"state": "CH₃OH", "formula": "CH₄O", "bonded_neighbours_Å": {"H1": "O2 0.96"}, "bader_charges_e": {"H1": 0.56, "O2": -1.11}}, {"state": "HF", "formula": "HF", "bonded_neighbours_Å": {"H1": "F2 0.92"}, "bader_charges_e": {"H1": 0.72, "F2": -0.72}}, {"state": "Si(CH₃)₃(OCH₃)", "formula": "SiC₄H₁₂O", "bonded_neighbours_Å": {"Si1": "O14 1.65, C6 1.86, C10 1.87, C2 1.87"}, "bader_charges_e": {"Si1": 3.05, "C10": -0.73, "O14": -1.42}}, {"state": "SiF(CH₃)₃", "formula": "SiC₃H₉F", "bonded_neighbours_Å": {"Si1": "F2 1.61, C11 1.86, C3 1.86, C7 1.86"}, "bader_charges_e": {"Si1": 3.06, "F2": -0.88, "C11": -0.75}}]}, "notes_on_the_results": {"doubts": ["This is one patch of 1.5 nm² of one glass, whose sites differ from each other and from other patches'. It has strained small rings, and hollows about 5 Å deep. Its highest filled level lies at its back."]}, "run_times": ["r²SCAN+rVV10 relaxation in our DFT code, with the learned potential PET-MAD choosing the steps, 4 runs (95 to 99 atoms): 53 to 194 s each on 16 vCPUs (AMD EPYC, Intel Xeon).", "r²SCAN+rVV10 single point in our DFT code, with a search for lower electronic states, 4 runs (95 to 99 atoms): 56 to 161 s each on 16 vCPUs (AMD EPYC, Intel Xeon).", "search for low forms with the learned potential PET-MAD and D3(BJ) (95 atoms): 1,402 s on 32 vCPUs (Intel Xeon).", "rev-vdW-DF2 single point in our DFT code, with a search for lower electronic states, 2 runs (95 to 99 atoms): 52 to 89 s each on 16 vCPUs (AMD EPYC, Intel Xeon).", "RPBE single point in our DFT code, with a search for lower electronic states, 2 runs (95 to 99 atoms): 32 to 36 s each on 16 vCPUs (AMD EPYC).", "HSE06-D3(BJ) single point in our DFT code, with a search for lower electronic states (95 atoms): 13 s on one H200.", "ωB97M-V single point in our DFT code, with a search for lower electronic states (95 atoms): 22 s on one H200.", "search for low forms with the learned potential PET-MAD and D3(BJ) (99 atoms): 1,060 s on 16 vCPUs (AMD EPYC).", "HSE06-D3(BJ) single point in our DFT code, with a search for lower electronic states (99 atoms): 213 s on 16 vCPUs (AMD EPYC).", "ωB97M-V single point in our DFT code, with a search for lower electronic states (99 atoms): 800 s on 16 vCPUs (Intel Xeon).", "search for a molecule's low forms with the learned potential OrbMol-v2, 4 runs (2 to 18 atoms): 9 to 34 s each on 8 vCPUs (AMD EPYC, Intel Xeon).", "r²SCAN+rVV10 relaxation of a molecule in our DFT code, with the learned potential OrbMol-v2 choosing the steps, 4 runs (2 to 18 atoms): 12 to 24 s each on 16 vCPUs (AMD EPYC).", "r²SCAN+rVV10 single point of a molecule in our DFT code, with a search for lower electronic states, 4 runs (2 to 18 atoms): 32 to 57 s each on 8 vCPUs (AMD EPYC).", "rev-vdW-DF2 single point of a molecule in our DFT code, with a search for lower electronic states, 4 runs (2 to 18 atoms): 18 to 36 s each on 8 vCPUs (AMD EPYC).", "RPBE single point of a molecule in our DFT code, with a search for lower electronic states, 4 runs (2 to 18 atoms): 9 to 18 s each on 8 vCPUs (AMD EPYC).", "HSE06-D3(BJ) single point of a molecule in our DFT code, with a search for lower electronic states, 3 runs (2 to 14 atoms): 19 to 38 s each on 8 vCPUs (AMD EPYC).", "ωB97M-V single point of a molecule in our DFT code, with a search for lower electronic states, 2 runs (2 to 6 atoms): 66 to 80 s each on 8 vCPUs (AMD EPYC).", "HSE06-D3(BJ) single point of a molecule in our DFT code, with a search for lower electronic states (18 atoms): 10 s on one H200.", "ωB97M-V single point of a molecule in our DFT code, with a search for lower electronic states, 2 runs (14 to 18 atoms): 18 to 20 s each on one H200.", "a run of our DFT code that needed more memory (14 atoms): 55 s on 8 vCPUs (AMD EPYC)."]}